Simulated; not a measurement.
{"formula": "Mg4Pd15Cu", "space_group": "P4/mmm", "property": "optical response and colour of a metal", "method": {"name": "r²SCAN", "program": "dft", "known_error": "In our tests on 21 metals, its reflectance near 633 nm missed the measured one by 4 percentage points in the median, but by 19 to 28 in copper, TiN and AuAl₂, and in an earlier test by 38 in VN."}, "notes": ["The spectrum is that of independent particles, without local fields or spin–orbit coupling. The free electrons' damping isn't calculated, but taken as 0.1 eV. The transitions between bands are smeared by 0.1 eV, and their lifetimes, which would smooth peaks and dips, are left out.", "A reflectance is a flat surface's at normal incidence, and the colour is that of its mirror reflection in daylight. They and ε are means over polarisations. The film is free-standing and has that mean ε, and the sunlight is AM1.5G. The sphere is far smaller than the wavelength, and a value for a range is a mean over photon energy.", "The lowest plasmon is taken as the first energy at which ε₁ rises through zero with an ε₂ under 2, or under 5 if that zero is sharp."], "structure": {"cell": {"a": 3.912, "c": 19.58}, "sites": [["Mg", "2g", 0, 0, 0.1965], ["Mg", "2g", 0, 0, 0.3987], ["Pd", "1c", 0.5, 0.5, 0], ["Pd", "2e", 0, 0.5, 0.5], ["Pd", "2h", 0.5, 0.5, 0.1966], ["Pd", "2h", 0.5, 0.5, 0.3986], ["Pd", "4i", 0, 0.5, 0.0956], ["Pd", "4i", 0, 0.5, 0.2975], ["Cu", "1a", 0, 0, 0]], "relaxed_in": "r²SCAN", "starting_structure": "a calculated one from the Alexandria database"}, "values": {"unscreened_plasma_energy_of_free_electrons_eV": 5.23, "least_unscreened_plasma_energy_over_polarisations_eV": 5.02, "polarisation_of_plasmon_and_onset": "none, as they are those of the mean ε", "lowest_plasmon_eV": null, "interband_onset_eV": null, "reflectance_percent": {"450 nm": 61, "550 nm": 60, "633 nm": 62, "650 nm": 63}, "permittivity_at_633_nm": {"ε1": -7.9, "ε2": 16}, "interband_ε2": {"0.5 eV": 78, "0.75 eV": 52, "1 eV": 28, "1.25 eV": 22, "1.5 eV": 19, "2 eV": 16, "3 eV": 10, "5 eV": 4.9}, "plasmonic_quality_−ε1/ε2_at_633_nm": 0.49, "colour_CIELAB": {"L*": 82, "a*": 2, "b*": -1, "C*": 2}, "sunlight_absorbed_by_an_opaque_piece_percent": 31, "daylight_through_a_10_nm_film_percent": 26, "width_of_hyperbolic_range_eV": 0.0, "absorption_of_a_small_sphere_in_water_um2_per_um3": {"400 to 700 nm": 18, "700 to 1350 nm": 4.6}, "mean_interband_ε2_from_800_to_2500_nm": 36}, "ground_state": {"method": "r²SCAN", "program": "dft", "energy_above_hull_meV_per_atom": 14, "magnetic_order": "none"}, "notes_on_the_results": {"notes": ["The free electrons' plasma energy is 5.23 eV (5.3 across c and 5.0 along c). The mean ε₁ first rises through zero at 7.26 eV, but with an ε₂ of 2.3 that is too damped to count as a plasmon. With such a loss a zero counts only if its width is under a fifth of its energy, and this one's width is 6.10 eV. The mean ε has no plasmon up to 24 eV.", "The mean ε₂ of the transitions between bands is already over 1 at 0.3 eV, the lowest energy that is looked at, so no onset is given.", "The absorption of a small sphere of it in water has no strong, clear peak between 0.5 and 5 eV, but rises to 107 μm² per μm³ by 5 eV. The sphere's plasmon needs ε₁ near −3.5 and a small ε₂.", "From 7.24 eV to 7.30 eV, ε₁ is negative for one polarisation and positive for another. But to count as hyperbolic it has to be larger in size than ε₂ in both, and no such range is 0.05 eV wide. Within that stretch it comes nearest at 7.27 eV, where ε is 0.03 + 2.3i across c and −0.03 + 2.3i along c."]}, "run_times": {"this_property": ["r²SCAN single point with independent-particle optics (20 atoms, 256 k-points, 128-point k-mesh for the optics, 334 bands, k·p interpolation between the k-points): 4.2 min on 4 vCPUs (AMD EPYC)."]}}